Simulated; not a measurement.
{"material": "Ir(001) on CaMoO₄(001) (scheelite structure)", "family": "metal films on oxides and halides", "design": {"metal": "Ir(001)", "substrate": "CaMoO4(001)"}, "interface": "Ir(001) on CaMoO₄(001) (scheelite structure)", "metal_structure": "fcc", "model": "A clean film on a clean face, at 0 K. It is strained to a common cell with at least six of its atoms to a layer, and never to a smaller one or a multiple of that, even where the two lattices match, so it usually meets the face at many different sites. The work of adhesion is the work to part them, or twice the metal's surface energy if that is less. The contact angle follows from it by the Young–Dupré equation.", "method": "r²SCAN+rVV10 with PAW at 450 eV, in the DFT code. The learned potential PET-MAD searched for the face's reconstruction and the film's placing, and DFT relaxed the lowest that it found, with the ceramic's lower half held and the film's outer layers rigid. There is no dipole correction. Each material's crystal and surface energy, and an insulator's band edges, were calculated once beforehand, and aren't among this design's timed runs.", "check_against_measurements": {"summary": "The work of adhesion was compared with published wetting, mostly read at second hand (Harding 1970, Ogino 1973, Li 1992, Gladkikh 2015, and others). Nearly all is of liquid drops, whose works were divided by 0.78, the median ratio of the liquids' measured tensions to the calculated surface energies. On 46 pairs, changes were 0.73 J/m² off, against 0.84 for predicting none, but changes of substrate alone were no better than predicting none, and Fe, Co and Ni on silica came out about 1 J/m² too low. So the least change is supported only for a change of metal. A single contact angle, fitted to all pairs, does better, at 0.60. Pairs that reacted in the laboratory were left out, though some are allowed here, such as Ti on MgO. The angle was not scored, and the height and the barrier are unchecked. Three pairs that were found later, on Y₂O₃ and BaTiO₃, were missed by 0.4 to 0.6 J/m², and leave those figures nearly as they are. Only 16 of the listed crystals were compared, so the rest are unchecked, as are films of Sb, Bi and compounds.", "properties": {"work of adhesion": {"bar": "missed, with an error in a change of 0.73 J/m² where at most 0.45 was allowed, and 73% of signs right where 80% were needed", "least_change_taken_as_resolved": "0.8 J/m²"}}, "failed": {"a work of adhesion's change between two substrates": "an error in a change of 0.68 J/m², against a bar of 0.45 and 0.60 for predicting no change"}}, "known_limit": "The work to part is the strained film's, while the metal's surface energy is the unstrained one. The contact angle, the cap on the work of adhesion and any interface energy therefore mix the two, and may be biased where the strain changes the film's area by over 5%, as it does in this cell. The size of that bias wasn't calculated.", "warnings": ["There is no Hubbard U, and no spin unless the metal is a magnet, so electrons that pass to the oxide's cations are poorly described."], "work_of_adhesion_J_per_m2": 1.3, "work_to_part_J_per_m2": 1.3, "work_to_part_before_sides_relax_J_per_m2": 2.12, "work_to_part_by_PET_MAD_J_per_m2": 0.72, "given_back_as_sides_relax_J_per_m2": {"film": 0.13, "ceramic": 0.69}, "contact_angle_degrees": 129, "metal_surface_energy_J_per_m2": 3.55, "ceramic_surface_energy_mean_of_both_faces_J_per_m2": 0.72, "first_layer_above_highest_ceramic_atom_angstrom": 1.56, "first_layer_to_nearest_ceramic_atom": {"Ir–O": {"least_angstrom": 2.0, "mean_angstrom": 2.3, "film_atoms": 17, "film_atoms_near_the_least": 14, "near_means_within_angstrom": 0.35}, "Ir–Ca": {"least_angstrom": 2.95, "mean_angstrom": 3.51, "film_atoms": 17, "film_atoms_near_the_least": 6, "near_means_within_angstrom": 0.35}, "Ir–Mo": {"least_angstrom": 2.66, "mean_angstrom": 3.27, "film_atoms": 17, "film_atoms_near_the_least": 6, "near_means_within_angstrom": 0.35}}, "in_the_top_angstrom_of_a_cell_of_the_bare_face": "2 O and 1 Mo", "area_angstrom2": 135.3, "film_principal_strains": [0.0405, 0.0405], "angle_as_laid_between_film_shortest_in_plane_bond_and_face_shortest_repeat_degrees": 12.5, "k_mesh": [2, 2, 1], "electron_barrier_with_HSE06_edges_eV": 1.08, "ceramic_HSE06_gap_on_its_mesh_eV": 4.86, "barrier_range_over_the_middle_atoms_eV": 0.52, "barrier_definition": "The bulk's HSE06 conduction edge, lined up on the electrostatic potential at the slab's middle atoms, less the slab's r²SCAN+rVV10 Fermi level. The range is the span of those atoms' line-ups. That span is between single sites of a thin, relaxed slab, and isn't the mean's error. In 173 test designs the innermost atoms alone moved the mean by at most about 0.25 eV.", "bulk_HSE06_and_r2SCAN_edges_seconds_on_16_CPUs": 61, "crystals": ["CaMoO₄ is indexed in I41/a, with a = 5.202 Å, c = 11.306 Å, as DFT relaxed it. It started from the Crystallography Open Database's entry 1570754, which PET-MAD relaxed first."], "structure_relaxed_by_PET_MAD": {"cell_angstrom": [[5.202, 10.404, 0.0], [-10.404, 5.202, 0.0], [0.0, 0.0, 28.862]], "elements": ["O", "O", "O", "O", "O", "O", "O", "O", "O", "O", "Ca", "Ca", "Ca", "Ca", "Ca", "Mo", "Mo", "Mo", "Mo", "Mo", "O", "O", "O", "O", "O", "O", "O", "O", "O", "O", "O", "O", "O", "O", "O", "O", "O", "O", "O", "O", "Ca", "Ca", "Ca", "Ca", "Ca", "Mo", "Mo", "Mo", "Mo", "Mo", "O", "O", "O", "O", "O", "O", "O", "O", "O", "O", "O", "O", "O", "O", "O", "O", "O", "O", "O", "O", "Ca", "Ca", "Ca", "Ca", "Ca", "Mo", "Mo", "Mo", "Mo", "Mo", "O", "O", "O", "O", "O", "O", "O", "O", "O", "O", "O", "O", "O", "O", "O", "O", "O", "O", "O", "O", "Ca", "Ca", "Ca", "Ca", "Ca", "Mo", "Mo", "Mo", "Mo", "Mo", "O", "O", "O", "O", "O", "O", "O", "O", "O", "O", "Ir", "Ir", "Ir", "Ir", "Ir", "Ir", "Ir", "Ir", "Ir", "Ir", "Ir", "Ir", "Ir", "Ir", "Ir", "Ir", "Ir", "Ir", "Ir", "Ir", "Ir", "Ir", "Ir", "Ir", "Ir", "Ir", "Ir", "Ir", "Ir", "Ir", "Ir", "Ir", "Ir", "Ir", "Ir", "Ir", "Ir", "Ir", "Ir", "Ir", "Ir", "Ir", "Ir", "Ir", "Ir", "Ir", "Ir", "Ir", "Ir", "Ir", "Ir", "Ir", "Ir", "Ir", "Ir", "Ir", "Ir", "Ir", "Ir", "Ir", "Ir", "Ir", "Ir", "Ir", "Ir", "Ir", "Ir", "Ir"], "positions_angstrom": [[-4.335, 8.962, 5.501], [-4.335, 14.164, 5.501], [0.867, 3.76, 5.501], [0.867, 8.962, 5.501], [-4.335, 3.76, 5.501], [-0.864, 6.645, 5.5], [-0.864, 11.847, 5.5], [-6.066, 6.645, 5.5], [-6.066, 11.847, 5.5], [-0.864, 1.443, 5.5], [-2.6, 5.202, 6.517], [-2.6, 10.404, 6.517], [-7.802, 5.202, 6.517], [-7.802, 10.404, 6.517], [2.602, 10.404, 6.517], [-5.2, 7.803, 6.484], [-5.2, 13.005, 6.484], [0.002, 2.601, 6.484], [0.002, 7.803, 6.484], [-5.2, 2.601, 6.484], [-1.29, 8.691, 7.385], [-6.492, 3.489, 7.385], [-6.492, 8.691, 7.385], [3.912, 8.691, 7.385], [-1.29, 3.489, 7.385], [-3.909, 6.914, 7.385], [-3.909, 12.116, 7.385], [-9.111, 6.914, 7.385], [1.293, 6.914, 7.385], [1.293, 12.116, 7.385], [-3.95, 9.563, 8.304], [-3.95, 14.765, 8.304], [1.252, 4.361, 8.304], [1.252, 9.563, 8.304], [-3.95, 4.361, 8.304], [-1.25, 6.042, 8.304], [-1.25, 11.244, 8.304], [-6.452, 6.042, 8.304], [-6.452, 11.244, 8.304], [-1.25, 0.84, 8.304], [-2.6, 7.803, 9.239], [-2.6, 13.005, 9.239], [-7.802, 7.803, 9.239], [2.602, 7.803, 9.239], [-2.6, 2.601, 9.239], [-5.201, 5.202, 9.254], [-5.201, 10.404, 9.254], [-10.403, 5.202, 9.254], [0.001, 5.202, 9.254], [0.001, 10.404, 9.254], [-0.794, 9.142, 10.218], [-5.996, 3.94, 10.218], [-5.996, 9.142, 10.218], [4.408, 9.142, 10.218], [-0.794, 3.94, 10.218], [-4.408, 6.464, 10.218], [-4.408, 11.666, 10.218], [-9.61, 6.464, 10.218], [0.794, 6.464, 10.218], [0.794, 11.666, 10.218], [-1.786, 6.494, 11.155], [-1.822, 11.72, 11.226], [-6.984, 6.456, 11.166], [-7.01, 11.714, 11.199], [-1.804, 1.303, 11.185], [-3.418, 9.148, 11.165], [-3.377, 14.289, 11.226], [1.789, 3.909, 11.154], [1.807, 9.1, 11.183], [-3.391, 3.89, 11.201], [-5.202, 7.8, 12.09], [-5.206, 13.004, 12.094], [-0.0, 2.6, 12.093], [0.001, 7.797, 12.089], [0.007, 12.999, 12.096], [-2.573, 5.2, 12.078], [-2.649, 10.428, 12.116], [-7.751, 5.175, 12.119], [-7.826, 10.403, 12.077], [2.604, 10.402, 12.084], [-1.38, 9.6, 13.046], [-6.46, 4.415, 13.093], [-6.584, 9.605, 13.056], [3.884, 9.634, 13.051], [-1.316, 4.456, 13.086], [-3.815, 5.999, 13.056], [-3.936, 11.19, 13.094], [-9.02, 6.003, 13.049], [1.321, 5.946, 13.083], [1.325, 11.169, 13.053], [-3.934, 8.531, 14.136], [-3.685, 13.939, 14.32], [1.204, 3.238, 14.171], [1.319, 8.494, 14.299], [-3.794, 3.418, 14.301], [-1.194, 7.166, 14.177], [-1.496, 12.072, 14.322], [-6.466, 7.068, 14.139], [-6.599, 12.185, 14.302], [-1.312, 1.905, 14.306], [-5.113, 5.286, 14.87], [-5.282, 10.314, 14.868], [-5.174, 15.649, 14.856], [0.003, 5.2, 14.891], [-0.022, 10.35, 14.856], [-2.532, 7.925, 15.063], [-2.593, 13.003, 15.351], [-7.866, 7.68, 15.064], [2.609, 7.808, 15.3], [-2.603, 2.593, 15.304], [-3.246, 6.442, 15.879], [-3.965, 11.9, 16.126], [-8.475, 6.082, 15.776], [1.663, 6.388, 16.192], [1.657, 11.497, 15.787], [-1.932, 9.527, 15.774], [-6.426, 3.708, 16.136], [-7.146, 9.16, 15.88], [3.538, 9.313, 15.786], [-1.648, 4.008, 16.196], [0.008, 18.202, 17.854], [-0.608, 15.496, 17.812], [-1.238, 12.669, 17.725], [-1.792, 9.928, 17.766], [2.73, 17.594, 17.665], [-2.71, 18.809, 17.668], [-3.391, 16.077, 17.767], [-3.948, 13.332, 17.727], [-4.579, 10.508, 17.814], [-5.454, 19.394, 17.781], [-6.085, 16.701, 17.902], [-6.764, 13.938, 17.722], [-2.09, 21.614, 17.768], [2.108, 14.794, 17.766], [-8.821, 17.271, 17.724], [-9.504, 14.504, 17.9], [-4.927, 22.213, 17.784], [1.704, 19.27, 19.598], [1.051, 16.448, 19.558], [0.523, 13.746, 19.584], [-0.196, 11.079, 19.553], [-0.834, 8.19, 19.557], [-1.036, 19.96, 19.559], [-1.687, 17.141, 19.599], [-2.354, 14.389, 19.592], [-2.834, 11.618, 19.592], [-3.84, 20.466, 19.578], [-4.353, 17.816, 19.559], [-4.993, 14.927, 19.552], [-5.712, 12.26, 19.586], [-6.549, 21.145, 19.577], [-7.206, 18.344, 19.621], [-7.795, 15.605, 19.605], [-8.384, 12.867, 19.621], [0.008, 18.206, 21.445], [-0.604, 15.452, 21.445], [-1.216, 12.698, 21.445], [-1.828, 9.944, 21.445], [2.762, 17.594, 21.445], [-2.746, 18.818, 21.445], [-3.358, 16.064, 21.445], [-3.97, 13.31, 21.445], [-4.582, 10.556, 21.445], [-5.5, 19.43, 21.445], [-6.112, 16.676, 21.445], [-6.724, 13.922, 21.445], [-2.134, 21.572, 21.445], [2.15, 14.84, 21.445], [-8.866, 17.288, 21.445], [-9.478, 14.534, 21.445], [-4.888, 22.184, 21.445], [1.691, 19.277, 23.362], [1.079, 16.523, 23.362], [0.467, 13.769, 23.362], [-0.145, 11.015, 23.362], [-0.757, 8.261, 23.362], [-1.063, 19.889, 23.362], [-1.675, 17.135, 23.362], [-2.287, 14.381, 23.362], [-2.899, 11.627, 23.362], [-3.817, 20.501, 23.362], [-4.429, 17.747, 23.362], [-5.041, 14.993, 23.362], [-5.653, 12.239, 23.362], [-6.571, 21.113, 23.362], [-7.183, 18.359, 23.362], [-7.795, 15.605, 23.362], [-8.407, 12.851, 23.362]]}, "structure_relaxed_by_DFT": {"cell_angstrom": [[5.202, 10.404, 0.0], [-10.404, 5.202, 0.0], [0.0, 0.0, 28.862]], "elements": ["O", "O", "O", "O", "O", "O", "O", "O", "O", "O", "Ca", "Ca", "Ca", "Ca", "Ca", "Mo", "Mo", "Mo", "Mo", "Mo", "O", "O", "O", "O", "O", "O", "O", "O", "O", "O", "O", "O", "O", "O", "O", "O", "O", "O", "O", "O", "Ca", "Ca", "Ca", "Ca", "Ca", "Mo", "Mo", "Mo", "Mo", "Mo", "O", "O", "O", "O", "O", "O", "O", "O", "O", "O", "O", "O", "O", "O", "O", "O", "O", "O", "O", "O", "Ca", "Ca", "Ca", "Ca", "Ca", "Mo", "Mo", "Mo", "Mo", "Mo", "O", "O", "O", "O", "O", "O", "O", "O", "O", "O", "O", "O", "O", "O", "O", "O", "O", "O", "O", "O", "Ca", "Ca", "Ca", "Ca", "Ca", "Mo", "Mo", "Mo", "Mo", "Mo", "O", "O", "O", "O", "O", "O", "O", "O", "O", "O", "Ir", "Ir", "Ir", "Ir", "Ir", "Ir", "Ir", "Ir", "Ir", "Ir", "Ir", "Ir", "Ir", "Ir", "Ir", "Ir", "Ir", "Ir", "Ir", "Ir", "Ir", "Ir", "Ir", "Ir", "Ir", "Ir", "Ir", "Ir", "Ir", "Ir", "Ir", "Ir", "Ir", "Ir", "Ir", "Ir", "Ir", "Ir", "Ir", "Ir", "Ir", "Ir", "Ir", "Ir", "Ir", "Ir", "Ir", "Ir", "Ir", "Ir", "Ir", "Ir", "Ir", "Ir", "Ir", "Ir", "Ir", "Ir", "Ir", "Ir", "Ir", "Ir", "Ir", "Ir", "Ir", "Ir", "Ir", "Ir"], "positions_angstrom": [[-4.335, 8.962, 5.501], [-4.335, 14.164, 5.501], [0.867, 3.76, 5.501], [0.867, 8.962, 5.501], [-4.335, 3.76, 5.501], [-0.864, 6.645, 5.5], [-0.864, 11.847, 5.5], [-6.066, 6.645, 5.5], [-6.066, 11.847, 5.5], [-0.864, 1.443, 5.5], [-2.6, 5.202, 6.517], [-2.6, 10.404, 6.517], [-7.802, 5.202, 6.517], [-7.802, 10.404, 6.517], [2.602, 10.404, 6.517], [-5.2, 7.803, 6.484], [-5.2, 13.005, 6.484], [0.002, 2.601, 6.484], [0.002, 7.803, 6.484], [-5.2, 2.601, 6.484], [-1.29, 8.691, 7.385], [-6.492, 3.489, 7.385], [-6.492, 8.691, 7.385], [3.912, 8.691, 7.385], [-1.29, 3.489, 7.385], [-3.909, 6.914, 7.385], [-3.909, 12.116, 7.385], [-9.111, 6.914, 7.385], [1.293, 6.914, 7.385], [1.293, 12.116, 7.385], [-3.95, 9.563, 8.304], [-3.95, 14.765, 8.304], [1.252, 4.361, 8.304], [1.252, 9.563, 8.304], [-3.95, 4.361, 8.304], [-1.25, 6.042, 8.304], [-1.25, 11.244, 8.304], [-6.452, 6.042, 8.304], [-6.452, 11.244, 8.304], [-1.25, 0.84, 8.304], [-2.6, 7.803, 9.239], [-2.6, 13.005, 9.239], [-7.802, 7.803, 9.239], [2.602, 7.803, 9.239], [-2.6, 2.601, 9.239], [-5.201, 5.202, 9.254], [-5.201, 10.404, 9.254], [-10.403, 5.202, 9.254], [0.001, 5.202, 9.254], [0.001, 10.404, 9.254], [-0.794, 9.142, 10.218], [-5.996, 3.94, 10.218], [-5.996, 9.142, 10.218], [4.408, 9.142, 10.218], [-0.794, 3.94, 10.218], [-4.408, 6.464, 10.218], [-4.408, 11.666, 10.218], [-9.61, 6.464, 10.218], [0.794, 6.464, 10.218], [0.794, 11.666, 10.218], [-1.781, 6.482, 11.099], [-1.815, 11.709, 11.168], [-6.984, 6.454, 11.112], [-7.002, 11.706, 11.145], [-1.804, 1.298, 11.125], [-3.419, 9.15, 11.112], [-3.386, 14.299, 11.168], [1.782, 3.92, 11.099], [1.805, 9.104, 11.125], [-3.401, 3.898, 11.145], [-5.2, 7.802, 12.12], [-5.201, 13.008, 12.156], [-0.011, 2.604, 12.119], [0.014, 7.798, 12.119], [0.001, 13.0, 12.156], [-2.577, 5.199, 12.038], [-2.64, 10.422, 12.076], [-7.761, 5.181, 12.075], [-7.823, 10.404, 12.038], [2.603, 10.403, 12.039], [-1.371, 9.594, 12.992], [-6.48, 4.424, 13.051], [-6.588, 9.596, 13.006], [3.881, 9.646, 13.003], [-1.322, 4.454, 13.038], [-3.812, 6.007, 13.006], [-3.92, 11.18, 13.052], [-9.029, 6.009, 12.992], [1.327, 5.948, 13.039], [1.325, 11.16, 13.003], [-3.945, 8.524, 14.078], [-3.737, 13.922, 14.21], [1.189, 3.265, 14.094], [1.318, 8.506, 14.186], [-3.826, 3.438, 14.163], [-1.186, 7.136, 14.093], [-1.462, 12.084, 14.209], [-6.454, 7.08, 14.079], [-6.573, 12.166, 14.163], [-1.313, 1.896, 14.188], [-5.119, 5.3, 14.832], [-5.281, 10.304, 14.833], [-5.166, 15.687, 14.826], [0.002, 5.201, 14.858], [-0.03, 10.322, 14.826], [-2.532, 7.89, 14.99], [-2.598, 13.003, 15.228], [-7.867, 7.714, 14.991], [2.626, 7.799, 15.164], [-2.622, 2.604, 15.164], [-3.218, 6.384, 15.792], [-3.93, 11.878, 16.024], [-8.454, 6.095, 15.68], [1.691, 6.402, 16.096], [1.626, 11.539, 15.677], [-1.943, 9.507, 15.68], [-6.466, 3.722, 16.022], [-7.182, 9.221, 15.793], [3.582, 9.267, 15.677], [-1.682, 3.999, 16.096], [0.005, 18.205, 17.733], [-0.605, 15.502, 17.692], [-1.246, 12.656, 17.618], [-1.786, 9.936, 17.638], [2.718, 17.621, 17.568], [-2.708, 18.788, 17.568], [-3.406, 16.07, 17.638], [-3.946, 13.35, 17.619], [-4.586, 10.503, 17.691], [-5.442, 19.377, 17.645], [-6.08, 16.706, 17.789], [-6.783, 13.932, 17.607], [-2.044, 21.585, 17.612], [2.054, 14.824, 17.612], [-8.813, 17.275, 17.608], [-9.516, 14.5, 17.789], [-4.953, 22.234, 17.645], [1.689, 19.269, 19.461], [1.042, 16.442, 19.431], [0.536, 13.74, 19.452], [-0.189, 11.078, 19.42], [-0.864, 8.189, 19.415], [-1.031, 19.967, 19.43], [-1.679, 17.139, 19.462], [-2.36, 14.376, 19.45], [-2.832, 11.629, 19.45], [-3.869, 20.48, 19.436], [-4.328, 17.816, 19.415], [-5.003, 14.927, 19.42], [-5.728, 12.265, 19.452], [-6.525, 21.131, 19.436], [-7.233, 18.356, 19.473], [-7.798, 15.604, 19.458], [-8.363, 12.851, 19.473], [0.005, 18.204, 21.302], [-0.607, 15.45, 21.302], [-1.219, 12.696, 21.302], [-1.831, 9.942, 21.302], [2.759, 17.592, 21.302], [-2.749, 18.816, 21.302], [-3.361, 16.062, 21.302], [-3.973, 13.308, 21.302], [-4.585, 10.554, 21.302], [-5.503, 19.428, 21.302], [-6.115, 16.674, 21.302], [-6.727, 13.92, 21.302], [-2.137, 21.57, 21.302], [2.147, 14.838, 21.302], [-8.869, 17.286, 21.302], [-9.481, 14.532, 21.302], [-4.891, 22.182, 21.302], [1.688, 19.276, 23.22], [1.076, 16.522, 23.22], [0.464, 13.768, 23.22], [-0.148, 11.014, 23.22], [-0.76, 8.26, 23.22], [-1.066, 19.888, 23.22], [-1.678, 17.134, 23.22], [-2.29, 14.38, 23.22], [-2.902, 11.626, 23.22], [-3.82, 20.5, 23.22], [-4.432, 17.746, 23.22], [-5.044, 14.992, 23.22], [-5.656, 12.238, 23.22], [-6.574, 21.112, 23.22], [-7.186, 18.358, 23.22], [-7.798, 15.604, 23.22], [-8.41, 12.85, 23.22]]}, "notes_on_the_results": {"warnings": ["The ceramic's top, from which the height is taken, is at its highest O, and 0.26 Å above the bare face's. Of the atoms in its outer 1 Å, 4 of 10 O have risen by 0.18 to 0.26 Å, 5 of 5 Mo have risen by 0.14 to 0.38 Å and 4 of 10 O have sunk by 0.16 Å. The rest have kept their heights within 0.1 Å."]}, "run_times": ["search of a film's placings with PET-MAD (188 atoms): 414 s on 16 vCPUs (AMD EPYC).", "r²SCAN+rVV10 relaxation of a slab, 5 runs (68 to 188 atoms): 53 to 503 s each on 16 vCPUs (AMD EPYC).", "r²SCAN+rVV10 levels of a slab (188 atoms): 179 s on 16 vCPUs (Intel Xeon)."]}